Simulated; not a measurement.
{"formula": "Na2Ba4W2O11", "space_group": "Amm2", "property": "spin–orbit splittings at the band edges", "method": {"name": "r²SCAN with spin–orbit coupling", "program": "dft", "known_error": "In our tests on 11 semiconductors with no atom heavier than tellurium, r²SCAN's split-off energies were typically 5% under the measured ones (in Carrier and Wei, arXiv:cond-mat/0403409), while its gaps are usually too narrow, and its spin splittings have had only one test against measurement (Sakano et al., arXiv:1205.3005)."}, "notes": ["The bands, and so the gap, were made self-consistent with spin–orbit coupling, with no atom moved.", "Coordinates of k are in the reciprocal axes of the conventional cell.", "The remaining notes are on the crystal's structure and ground state.", "In a wide-gap oxide of Ti, V, Nb, Ta, Mo or W, the gap in r²SCAN is typically 0 to 15% below the measured edge of absorption, by our tests."], "values": {"r²SCAN_gap_without_the_coupling_eV": 3.81, "r²SCAN_gap_with_the_coupling_eV": 3.76, "valence_top_at": "near k = (0.17, 0, 0)", "conduction_bottom_at": "near k = (0.04, 0, 1)", "valence_spin_splitting_meV": 2, "valence_spin_splitting_coefficient_α_eV_Å": 0.08, "conduction_spin_splitting_meV": 6, "conduction_spin_splitting_coefficient_α_eV_Å": 0.1}, "structure": {"cell": {"a": 8.541, "b": 8.299, "c": 8.398}, "sites": [["Na", "2a", 0, 0, 0], ["Na", "2b", 0.5, 0, 0.4676], ["Ba", "8f", 0.2222, 0.2465, 0.2555], ["W", "2a", 0, 0, 0.5058], ["W", "2b", 0.5, 0, 0.9895], ["O", "2a", 0, 0, 0.2735], ["O", "2a", 0, 0, 0.7309], ["O", "2b", 0.5, 0, 0.204], ["O", "4c", 0.2288, 0, 0.5069], ["O", "4c", 0.2775, 0, 0.9752], ["O", "4d", 0, 0.2301, 0.4987], ["O", "4e", 0.5, 0.2002, 0.8917]], "relaxed_in": "r²SCAN", "starting_structure": "a calculated one from the Materials Project"}, "ground_state": {"method": "r²SCAN", "program": "dft", "energy_above_hull_meV_per_atom": 0, "magnetic_order": "none"}, "notes_on_the_results": {"notes": ["Without the coupling, neither edge is a threefold level that lies clear of the other bands, so no split-off energy is given.", "Spins at the valence edge: the band's two branches lie 2.2 meV apart. The edge lies 0.123 Å⁻¹ from Γ, where time reversal makes them meet, and under 1 meV higher than the band there. Near Γ they part by 2αk, with a linear coefficient α of 0.08 eV Å along [0 1 0] and next to nothing across it. The edge was found in a direction in which α is under 0.05 eV Å. The spins keep mostly to one axis, along [1 0 0]. Their component along it makes up 97% of their squared length, with each direction of k weighted by its splitting squared. Rashba's pattern makes up 32% of the spins' squared length, with the same weights.", "Spins at the conduction edge: the band's two branches lie 5.9 meV apart. The edge lies 0.031 Å⁻¹ from the zone-boundary point k = (0, 0, 1), where time reversal makes them meet, and 1.3 meV lower than the band there. Near that point they part by 2αk, with a linear coefficient α of 0.10 eV Å along [1 0 0] and next to nothing across it. The spins keep mostly to one axis, along [0 1 0]. Their component along it makes up 97% of their squared length, with each direction of k weighted by its splitting squared. Rashba's pattern makes up 32% of the spins' squared length, with the same weights."]}, "run_times": {"this_property": ["r²SCAN+SOC single point with band energies (19 atoms, 32 k-points, with a search for the band edges over many further k-points): 81 s on 16 vCPUs (Intel Xeon)."]}}